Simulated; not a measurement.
{"formula": "Pd8CuTe2", "space_group": "Immm", "property": "optical response and colour of a metal", "method": {"name": "r²SCAN", "program": "dft", "known_error": "In our tests on 21 metals, its reflectance near 633 nm missed the measured one by 4 percentage points in the median, but by 19 to 28 in copper, TiN and AuAl₂, and in an earlier test by 38 in VN."}, "notes": ["The spectrum is that of independent particles, without local fields or spin–orbit coupling. The free electrons' damping isn't calculated, but taken as 0.1 eV. The transitions between bands are smeared by 0.1 eV, and their lifetimes, which would smooth peaks and dips, are left out.", "A reflectance is a flat surface's at normal incidence, and the colour is that of its mirror reflection in daylight. They and ε are means over polarisations. The film is free-standing and has that mean ε, and the sunlight is AM1.5G. The sphere is far smaller than the wavelength, and a value for a range is a mean over photon energy.", "The lowest plasmon is taken as the first energy at which ε₁ rises through zero with an ε₂ under 2, or under 5 if that zero is sharp."], "structure": {"cell": {"a": 4.037, "b": 7.578, "c": 11.853}, "sites": [["Pd", "4g", 0, 0.2694, 0], ["Pd", "4i", 0, 0, 0.1506], ["Pd", "8l", 0, 0.2435, 0.3391], ["Cu", "2b", 0, 0.5, 0.5], ["Te", "4j", 0.5, 0, 0.3284]], "relaxed_in": "r²SCAN", "starting_structure": "a calculated one from the Alexandria database"}, "values": {"unscreened_plasma_energy_of_free_electrons_eV": 3.74, "least_unscreened_plasma_energy_over_polarisations_eV": 3.21, "polarisation_of_plasmon_and_onset": "along b", "lowest_plasmon_eV": null, "interband_onset_eV": null, "reflectance_percent": {"450 nm": 54, "550 nm": 60, "633 nm": 62, "650 nm": 63}, "permittivity_at_633_nm": {"ε1": -8.0, "ε2": 18}, "interband_ε2": {"0.5 eV": 88, "0.75 eV": 57, "1 eV": 48, "1.25 eV": 35, "1.5 eV": 29, "2 eV": 18, "3 eV": 10, "5 eV": 5.6}, "plasmonic_quality_−ε1/ε2_at_633_nm": 0.44, "colour_CIELAB": {"L*": 82, "a*": -2, "b*": 5, "C*": 6}, "sunlight_absorbed_by_an_opaque_piece_percent": 35, "daylight_through_a_10_nm_film_percent": 25, "width_of_hyperbolic_range_eV": 0.0, "absorption_of_a_small_sphere_in_water_um2_per_um3": {"400 to 700 nm": 20, "700 to 1350 nm": 4.2}, "mean_interband_ε2_from_800_to_2500_nm": 48}, "ground_state": {"method": "r²SCAN", "program": "dft", "energy_above_hull_meV_per_atom": 28, "magnetic_order": "none"}, "notes_on_the_results": {"notes": ["The free electrons' plasma energy is 3.74 eV (3.2 along a, 4.5 along b and 3.4 along c). The plasmon is given for light polarised along b, where the crystal conducts best. That polarisation's ε₁ first rises through zero at 5.75 eV, but with an ε₂ of 4.1 that is too damped to count as a plasmon. With such a loss a zero counts only if its width is under a fifth of its energy, and this one's width is 2.94 eV. That polarisation has no plasmon up to 24 eV.", "For light polarised along b, the ε₂ of the transitions between bands is already over 1 at 0.3 eV, the lowest energy that is looked at, so no onset is given.", "At 633 nm, depending on the polarisation, it reflects 60% along a, 65% along b and 61% along c, a contrast of 5 points.", "The absorption of a small sphere of it in water has no strong, clear peak between 0.5 and 5 eV, but rises to 78 μm² per μm³ by 5 eV. The sphere's plasmon needs ε₁ near −3.5 and a small ε₂.", "From 6.83 eV to 7.58 eV, ε₁ is negative for one polarisation and positive for another, and that is the widest of several such stretches. But to count as hyperbolic it has to be larger in size than ε₂ in both, and no such range is 0.05 eV wide. Within that stretch it comes nearest at 6.97 eV, where ε is 0.35 + 4.7i along a, −0.39 + 4.9i along b and 0.33 + 4.3i along c."]}, "run_times": {"this_property": ["r²SCAN single point with independent-particle optics (11 atoms, 324 k-points, 162-point k-mesh for the optics, 194 bands, k·p interpolation between the k-points): 3.3 min on 4 vCPUs (Intel Xeon)."]}}